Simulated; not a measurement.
{"material": "monolayer GeS on AuIn₂(111)", "family": "contacts to monolayer semiconductors", "design": {"channel": "GeS", "contact": "AuIn2", "face": null}, "system": "monolayer GeS on AuIn₂(111)", "channel": "GeS", "contact": "AuIn₂", "contact_structure": "fluorite", "contact_face": "(111)", "method": "One unstrained sheet on a slab of the contact, relaxed in r²SCAN+rVV10 by our DFT code, with 0.1 eV of Gaussian smearing, from a structure that the learned potential PET-MAD had chosen and relaxed. The free sheet's HSE06 band edges, with spin–orbit shifts from r²SCAN in VASP, are placed by the electrostatic potential at the sheet's innermost atoms. The values are the cells' weighted mean.", "check_against_measurements": {"summary": "Against published spectra of 18 monolayers on clean conductors (such as those of Bruix et al.), hole barriers were 0.20 eV off (root mean square, and 0.64 at worst), and the change from one channel to another 0.13 eV off, while three monolayer transistors' electron barriers (Xing et al. and Liu et al.) were 0.16 to 0.63 eV under the calculated ones. The change from one contact to another is much less sure: in those spectra it was 0.23 eV off, no better than predicting no change (0.20), and in devices, mostly of thicker flakes that were calculated as one sheet, it was 0.34 eV off against 0.42, a gain that rests on one laboratory's series, with only 5 of 14 large calculated changes measured at half their size or more. One more measured contact gave no result, as its relaxation didn't settle. A later comparison, with one spectrum each of MoSSe, WSSe, PtTe₂, phosphorene, arsenene and PbI₂ (such as that of Sakano et al.), was worse: their hole barriers were 0.38 eV off (0.73 for phosphorene), and a change of channel 0.41 eV, against 0.73 for predicting none. Beyond those, only the dichalcogenides of Mo and W, PtSe₂, InSe and GaSe were compared. The other properties, the metallic compounds and most of the other contacts weren't.", "properties": {"electron barrier": {"bar": "missed, with an error of 0.23 eV in a change of contact in spectra, against 0.20 for predicting no change, though it met the bar in devices and, over all the spectra, for a change of channel", "least_change_taken_as_resolved": "0.45 eV"}, "hole barrier": {"bar": "missed, with an error of 0.23 eV in a change of contact in spectra, against 0.20 for predicting no change, though it met the bar in devices and, over all the spectra, for a change of channel", "least_change_taken_as_resolved": "0.45 eV"}}, "failed": {"a barrier's change between two contacts, against spectra": "an error in a change of 0.23 eV, against a bar of 0.40 and 0.20 for predicting no change, though it beat that against devices"}}, "limits": "This is an ideal, clean and static contact to an undoped sheet, unlike a metal that is evaporated straight onto one. The free sheet's edges are moved rigidly, which leaves out the contact's screening of the gap and the mixing of their states. Barriers read from transistors can be far lower. Only pure Fe, Co and Ni have spin, and no charge density wave is looked for, though a contact's free top layer can relax into one. The sheet can shift one thin slab's work function by up to about 0.3 eV.", "definitions": "The electron barrier is the sheet's conduction edge less the Fermi level, and the hole barrier the Fermi level less its valence edge. The spacing is between the two facing planes of atoms. The work of separation parts the two without letting either relax.", "free_sheet": {"structure": "puckered", "lattice_A": [3.532, 4.607], "ionisation_energy_eV": 5.555, "electron_affinity_eV": 3.155}, "values": {"electron_barrier_eV": 0.85, "hole_barrier_eV": 1.549, "work_function_of_slab_underside_eV": 4.216, "vacuum_level_change_on_adding_sheet_eV": -0.072, "rigid_work_of_separation_J_per_m2": 0.563, "spacing_between_outer_planes_A": 2.629}, "cells": [{"contact_thickness": "9 planes", "contact_strains": [-0.002, -0.0059], "area_A2": 146.46, "weight": 0.5, "values": {"electron_barrier_eV": 0.86, "hole_barrier_eV": 1.54, "work_function_of_slab_underside_eV": 4.2, "vacuum_level_change_on_adding_sheet_eV": -0.045, "rigid_work_of_separation_J_per_m2": 0.555, "spacing_between_outer_planes_A": 2.63}, "largest_force_eV_per_A": 0.034, "structure_from_learned_potential": {"cell_A": [[0.0, 4.607, 0.0], [-31.792, 0.0, 0.0], [0.0, 0.0, 28.843]], "symbols": ["Ge", "Ge", "S", "S", "Ge", "Ge", "S", "S", "Ge", "Ge", "S", "S", "Ge", "Ge", "S", "S", "Ge", "Ge", "S", "S", "Ge", "Ge", "S", "S", "Ge", "Ge", "S", "S", "Ge", "Ge", "S", "S", "Ge", "Ge", "S", "S", "In", "In", "In", "In", "In", "In", "In", "In", "Au", "Au", "Au", "Au", "Au", "Au", "Au", "Au", "In", "In", "In", "In", "In", "In", "In", "In", "In", "In", "In", "In", "In", "In", "In", "In", "Au", "Au", "Au", "Au", "Au", "Au", "Au", "Au", "In", "In", "In", "In", "In", "In", "In", "In", "In", "In", "In", "In", "In", "In", "In", "In", "Au", "Au", "Au", "Au", "Au", "Au", "Au", "Au", "In", "In", "In", "In", "In", "In", "In", "In"], "positions_A": [[-40.469, 1.888, 19.071], [-38.638, 4.12, 21.719], [-40.413, 2.538, 21.47], [-38.697, 4.8, 19.342], [-36.859, 1.708, 19.085], [-35.097, 4.119, 21.698], [-36.878, 2.523, 21.356], [-35.095, 4.751, 19.347], [-33.381, 1.863, 18.987], [-31.602, 4.099, 21.673], [-33.348, 2.507, 21.402], [-31.587, 4.82, 19.273], [-29.743, 1.797, 19.04], [-28.103, 4.11, 21.814], [-29.845, 2.504, 21.374], [-28.043, 4.768, 19.495], [-26.334, 1.815, 19.164], [-24.546, 4.125, 21.777], [-26.304, 2.527, 21.484], [-24.529, 4.822, 19.4], [-22.736, 1.846, 19.113], [-21.043, 4.131, 21.842], [-22.792, 2.519, 21.461], [-21.027, 4.778, 19.52], [-19.287, 1.746, 19.227], [-17.469, 4.168, 21.79], [-19.239, 2.564, 21.48], [-17.48, 4.83, 19.43], [-15.699, 1.858, 19.1], [-13.945, 4.144, 21.819], [-15.715, 2.56, 21.463], [-13.955, 4.797, 19.485], [-12.176, 1.713, 19.211], [-10.371, 4.158, 21.767], [-12.154, 2.562, 21.452], [-10.391, 4.792, 19.406], [-27.839, 2.372, 16.617], [-23.866, -0.048, 16.515], [-19.852, 2.354, 16.526], [-15.905, -0.049, 16.514], [-11.962, 2.367, 16.509], [-7.911, -0.059, 16.484], [-4.052, 2.378, 16.516], [0.04, -0.065, 16.463], [-25.172, 2.277, 15.603], [-21.199, 0.027, 15.655], [-17.217, 2.282, 15.584], [-13.248, 0.032, 15.597], [-9.29, 2.266, 15.698], [-5.289, 0.036, 15.552], [-1.353, 2.257, 15.738], [-29.111, 0.035, 15.612], [-26.494, 0.0, 14.632], [-22.52, 2.303, 14.632], [-18.546, 0.0, 14.632], [-14.572, 2.303, 14.632], [-10.598, 0.0, 14.632], [-6.623, 2.303, 14.632], [-2.649, 0.0, 14.632], [-30.468, 2.303, 14.632], [-29.143, 4.607, 12.748], [-25.169, 2.303, 12.748], [-21.195, 0.0, 12.748], [-17.221, 2.303, 12.748], [-13.247, 4.607, 12.748], [-9.273, 2.303, 12.748], [-5.299, 4.607, 12.748], [-1.325, 2.303, 12.748], [-26.494, 0.0, 11.762], [-22.52, 2.303, 11.762], [-18.546, 0.0, 11.762], [-14.572, 2.303, 11.762], [-10.598, 0.0, 11.762], [-6.623, 2.303, 11.762], [-2.649, 0.0, 11.762], [-30.468, 2.303, 11.762], [-27.818, 2.303, 10.76], [-23.844, 0.0, 10.76], [-19.87, 2.303, 10.76], [-15.896, 0.0, 10.76], [-11.922, 2.303, 10.76], [-7.948, 0.0, 10.76], [-3.974, 2.303, 10.76], [0.0, 0.0, 10.76], [-30.468, 2.303, 8.886], [-26.494, 4.607, 8.886], [-22.52, 2.303, 8.886], [-18.546, 4.607, 8.886], [-14.572, 2.303, 8.886], [-10.598, 4.607, 8.886], [-6.623, 2.303, 8.886], [-2.649, 0.0, 8.886], [-27.818, 2.303, 7.857], [-23.844, 0.0, 7.857], [-19.87, 2.303, 7.857], [-15.896, 0.0, 7.857], [-11.922, 2.303, 7.857], [-7.948, 0.0, 7.857], [-3.974, 2.303, 7.857], [0.0, 0.0, 7.857], [-29.143, 4.607, 7.0], [-25.169, 2.303, 7.0], [-21.195, 0.0, 7.0], [-17.221, 2.303, 7.0], [-13.247, 4.607, 7.0], [-9.273, 2.303, 7.0], [-5.299, 4.607, 7.0], [-1.325, 2.303, 7.0]]}, "structure_after_dft": {"cell_A": [[0.0, 4.607, 0.0], [-31.792, 0.0, 0.0], [0.0, 0.0, 28.843]], "symbols": ["Ge", "Ge", "S", "S", "Ge", "Ge", "S", "S", "Ge", "Ge", "S", "S", "Ge", "Ge", "S", "S", "Ge", "Ge", "S", "S", "Ge", "Ge", "S", "S", "Ge", "Ge", "S", "S", "Ge", "Ge", "S", "S", "Ge", "Ge", "S", "S", "In", "In", "In", "In", "In", "In", "In", "In", "Au", "Au", "Au", "Au", "Au", "Au", "Au", "Au", "In", "In", "In", "In", "In", "In", "In", "In", "In", "In", "In", "In", "In", "In", "In", "In", "Au", "Au", "Au", "Au", "Au", "Au", "Au", "Au", "In", "In", "In", "In", "In", "In", "In", "In", "In", "In", "In", "In", "In", "In", "In", "In", "Au", "Au", "Au", "Au", "Au", "Au", "Au", "Au", "In", "In", "In", "In", "In", "In", "In", "In"], "positions_A": [[-40.47, 1.789, 19.082], [-38.652, 4.072, 21.725], [-40.418, 2.483, 21.501], [-38.708, 4.712, 19.336], [-36.908, 1.71, 19.096], [-35.122, 4.106, 21.69], [-36.887, 2.482, 21.407], [-35.121, 4.755, 19.338], [-33.395, 1.85, 19.029], [-31.609, 4.097, 21.695], [-33.353, 2.507, 21.435], [-31.606, 4.801, 19.303], [-29.793, 1.837, 19.036], [-28.096, 4.142, 21.757], [-29.836, 2.521, 21.386], [-28.043, 4.82, 19.43], [-26.309, 1.866, 19.143], [-24.534, 4.13, 21.765], [-26.3, 2.548, 21.492], [-24.513, 4.832, 19.391], [-22.714, 1.85, 19.102], [-21.02, 4.121, 21.828], [-22.779, 2.525, 21.458], [-20.991, 4.786, 19.504], [-19.236, 1.751, 19.242], [-17.447, 4.114, 21.805], [-19.235, 2.521, 21.529], [-17.468, 4.766, 19.439], [-15.681, 1.772, 19.097], [-13.93, 4.08, 21.821], [-15.708, 2.505, 21.5], [-13.937, 4.716, 19.475], [-12.174, 1.666, 19.228], [-10.375, 4.085, 21.764], [-12.158, 2.473, 21.502], [-10.405, 4.714, 19.395], [-27.837, 2.352, 16.514], [-23.866, -0.04, 16.505], [-19.874, 2.342, 16.488], [-15.91, -0.026, 16.505], [-11.953, 2.345, 16.471], [-7.922, -0.035, 16.474], [-4.021, 2.357, 16.465], [0.022, -0.05, 16.474], [-25.168, 2.289, 15.567], [-21.198, 0.017, 15.6], [-17.224, 2.302, 15.552], [-13.252, 0.014, 15.565], [-9.277, 2.289, 15.634], [-5.299, 0.02, 15.531], [-1.332, 2.274, 15.65], [-29.133, 0.022, 15.563], [-26.494, 0.0, 14.648], [-22.52, 2.303, 14.648], [-18.546, 0.0, 14.648], [-14.572, 2.303, 14.648], [-10.598, 0.0, 14.648], [-6.623, 2.303, 14.648], [-2.649, 0.0, 14.648], [-30.468, 2.303, 14.648], [-29.143, 4.607, 12.742], [-25.169, 2.303, 12.742], [-21.195, 0.0, 12.742], [-17.221, 2.303, 12.742], [-13.247, 4.607, 12.742], [-9.273, 2.303, 12.742], [-5.299, 4.607, 12.742], [-1.325, 2.303, 12.742], [-26.494, 0.0, 11.775], [-22.52, 2.303, 11.775], [-18.546, 0.0, 11.775], [-14.572, 2.303, 11.775], [-10.598, 0.0, 11.775], [-6.623, 2.303, 11.775], [-2.649, 0.0, 11.775], [-30.468, 2.303, 11.775], [-27.818, 2.303, 10.764], [-23.844, 0.0, 10.764], [-19.87, 2.303, 10.764], [-15.896, 0.0, 10.764], [-11.922, 2.303, 10.764], [-7.948, 0.0, 10.764], [-3.974, 2.303, 10.764], [0.0, 0.0, 10.764], [-30.468, 2.303, 8.901], [-26.494, 4.607, 8.901], [-22.52, 2.303, 8.901], [-18.546, 4.607, 8.901], [-14.572, 2.303, 8.901], [-10.598, 4.607, 8.901], [-6.623, 2.303, 8.901], [-2.649, 0.0, 8.901], [-27.818, 2.303, 7.935], [-23.844, 0.0, 7.935], [-19.87, 2.303, 7.935], [-15.896, 0.0, 7.935], [-11.922, 2.303, 7.935], [-7.948, 0.0, 7.935], [-3.974, 2.303, 7.935], [0.0, 0.0, 7.935], [-29.143, 4.607, 6.957], [-25.169, 2.303, 6.957], [-21.195, 0.0, 6.957], [-17.221, 2.303, 6.957], [-13.247, 4.607, 6.957], [-9.273, 2.303, 6.957], [-5.299, 4.607, 6.957], [-1.325, 2.303, 6.957]]}}, {"contact_thickness": "12 planes", "contact_strains": [-0.002, -0.0059], "area_A2": 146.46, "weight": 0.5, "values": {"electron_barrier_eV": 0.841, "hole_barrier_eV": 1.559, "work_function_of_slab_underside_eV": 4.232, "vacuum_level_change_on_adding_sheet_eV": -0.098, "rigid_work_of_separation_J_per_m2": 0.571, "spacing_between_outer_planes_A": 2.628}, "largest_force_eV_per_A": 0.013, "structure_from_learned_potential": {"cell_A": [[0.0, 4.607, 0.0], [-31.792, 0.0, 0.0], [0.0, 0.0, 32.68]], "symbols": ["Ge", "Ge", "S", "S", "Ge", "Ge", "S", "S", "Ge", "Ge", "S", "S", "Ge", "Ge", "S", "S", "Ge", "Ge", "S", "S", "Ge", "Ge", "S", "S", "Ge", "Ge", "S", "S", "Ge", "Ge", "S", "S", "Ge", "Ge", "S", "S", "In", "In", "In", "In", "In", "In", "In", "In", "Au", "Au", "Au", "Au", "Au", "Au", "Au", "Au", "In", "In", "In", "In", "In", "In", "In", "In", "In", "In", "In", "In", "In", "In", "In", "In", "Au", "Au", "Au", "Au", "Au", "Au", "Au", "Au", "In", "In", "In", "In", "In", "In", "In", "In", "In", "In", "In", "In", "In", "In", "In", "In", "Au", "Au", "Au", "Au", "Au", "Au", "Au", "Au", "In", "In", "In", "In", "In", "In", "In", "In", "In", "In", "In", "In", "In", "In", "In", "In", "Au", "Au", "Au", "Au", "Au", "Au", "Au", "Au", "In", "In", "In", "In", "In", "In", "In", "In"], "positions_A": [[-36.862, 1.71, 22.918], [-35.098, 4.123, 25.53], [-36.88, 2.528, 25.188], [-35.098, 4.752, 23.18], [-33.383, 1.862, 22.822], [-31.608, 4.1, 25.508], [-33.353, 2.507, 25.236], [-31.591, 4.817, 23.108], [-29.751, 1.799, 22.877], [-28.108, 4.114, 25.648], [-29.85, 2.506, 25.211], [-28.049, 4.771, 23.33], [-26.337, 1.816, 23.0], [-24.552, 4.127, 25.614], [-26.311, 2.529, 25.319], [-24.534, 4.821, 23.238], [-22.743, 1.849, 22.953], [-21.049, 4.134, 25.68], [-22.797, 2.52, 25.302], [-21.034, 4.781, 23.358], [-19.294, 1.748, 23.061], [-17.477, 4.173, 25.625], [-19.246, 2.569, 25.314], [-17.484, 4.834, 23.264], [-15.706, 1.868, 22.944], [-13.946, 4.147, 25.655], [-15.72, 2.564, 25.306], [-13.963, 4.803, 23.321], [-12.18, 1.713, 23.042], [-10.376, 4.162, 25.602], [-12.156, 2.566, 25.281], [-10.394, 4.795, 23.241], [-8.68, 1.893, 22.908], [-6.848, 4.125, 25.551], [-8.623, 2.543, 25.305], [-6.908, 4.803, 23.174], [-27.842, 2.37, 20.459], [-23.866, -0.047, 20.352], [-19.852, 2.352, 20.36], [-15.904, -0.045, 20.352], [-11.964, 2.363, 20.342], [-7.912, -0.055, 20.319], [-4.051, 2.377, 20.353], [0.04, -0.064, 20.299], [-25.174, 2.278, 19.438], [-21.199, 0.026, 19.492], [-17.217, 2.285, 19.416], [-13.249, 0.03, 19.432], [-9.291, 2.268, 19.541], [-5.289, 0.034, 19.386], [-1.353, 2.258, 19.58], [-29.111, 0.033, 19.447], [-26.494, 0.0, 18.48], [-22.52, 2.303, 18.48], [-18.546, 0.0, 18.48], [-14.572, 2.303, 18.48], [-10.598, 0.0, 18.48], [-6.623, 2.303, 18.48], [-2.649, 0.0, 18.48], [-30.468, 2.303, 18.48], [-29.143, 4.607, 16.578], [-25.169, 2.303, 16.578], [-21.195, 0.0, 16.578], [-17.221, 2.303, 16.578], [-13.247, 4.607, 16.578], [-9.273, 2.303, 16.578], [-5.299, 4.607, 16.578], [-1.325, 2.303, 16.578], [-26.494, 0.0, 15.616], [-22.52, 2.303, 15.616], [-18.546, 0.0, 15.616], [-14.572, 2.303, 15.616], [-10.598, 0.0, 15.616], [-6.623, 2.303, 15.616], [-2.649, 0.0, 15.616], [-30.468, 2.303, 15.616], [-27.818, 2.303, 14.607], [-23.844, 0.0, 14.607], [-19.87, 2.303, 14.607], [-15.896, 0.0, 14.607], [-11.922, 2.303, 14.607], [-7.948, 0.0, 14.607], [-3.974, 2.303, 14.607], [0.0, 0.0, 14.607], [-30.468, 2.303, 12.757], [-26.494, 4.607, 12.757], [-22.52, 2.303, 12.757], [-18.546, 4.607, 12.757], [-14.572, 2.303, 12.757], [-10.598, 4.607, 12.757], [-6.623, 2.303, 12.757], [-2.649, 0.0, 12.757], [-27.818, 2.303, 11.755], [-23.844, 0.0, 11.755], [-19.87, 2.303, 11.755], [-15.896, 0.0, 11.755], [-11.922, 2.303, 11.755], [-7.948, 0.0, 11.755], [-3.974, 2.303, 11.755], [0.0, 0.0, 11.755], [-29.143, 4.607, 10.766], [-25.169, 2.303, 10.766], [-21.195, 0.0, 10.766], [-17.221, 2.303, 10.766], [-13.247, 4.607, 10.766], [-9.273, 2.303, 10.766], [-5.299, 4.607, 10.766], [-1.325, 2.303, 10.766], [0.0, 0.0, 8.885], [-27.818, 2.303, 8.885], [-23.844, 0.0, 8.885], [-19.87, 2.303, 8.885], [-15.896, 4.607, 8.885], [-11.922, 2.303, 8.885], [-7.948, 4.607, 8.885], [-3.974, 2.303, 8.885], [-29.143, 4.607, 7.854], [-25.169, 2.303, 7.854], [-21.195, 0.0, 7.854], [-17.221, 2.303, 7.854], [-13.247, 4.607, 7.854], [-9.273, 2.303, 7.854], [-5.299, 4.607, 7.854], [-1.325, 2.303, 7.854], [-30.468, 2.303, 7.0], [-26.494, 4.607, 7.0], [-22.52, 2.303, 7.0], [-18.546, 4.607, 7.0], [-14.572, 2.303, 7.0], [-10.598, 4.607, 7.0], [-6.623, 2.303, 7.0], [-2.649, 0.0, 7.0]]}, "structure_after_dft": {"cell_A": [[0.0, 4.607, 0.0], [-31.792, 0.0, 0.0], [0.0, 0.0, 32.68]], "symbols": ["Ge", "Ge", "S", "S", "Ge", "Ge", "S", "S", "Ge", "Ge", "S", "S", "Ge", "Ge", "S", "S", "Ge", "Ge", "S", "S", "Ge", "Ge", "S", "S", "Ge", "Ge", "S", "S", "Ge", "Ge", "S", "S", "Ge", "Ge", "S", "S", "In", "In", "In", "In", "In", "In", "In", "In", "Au", "Au", "Au", "Au", "Au", "Au", "Au", "Au", "In", "In", "In", "In", "In", "In", "In", "In", "In", "In", "In", "In", "In", "In", "In", "In", "Au", "Au", "Au", "Au", "Au", "Au", "Au", "Au", "In", "In", "In", "In", "In", "In", "In", "In", "In", "In", "In", "In", "In", "In", "In", "In", "Au", "Au", "Au", "Au", "Au", "Au", "Au", "Au", "In", "In", "In", "In", "In", "In", "In", "In", "In", "In", "In", "In", "In", "In", "In", "In", "Au", "Au", "Au", "Au", "Au", "Au", "Au", "Au", "In", "In", "In", "In", "In", "In", "In", "In"], "positions_A": [[-36.916, 1.709, 22.91], [-35.128, 4.102, 25.506], [-36.891, 2.479, 25.222], [-35.127, 4.755, 23.156], [-33.406, 1.855, 22.844], [-31.611, 4.096, 25.491], [-33.356, 2.503, 25.246], [-31.614, 4.803, 23.099], [-29.792, 1.836, 22.838], [-28.097, 4.137, 25.562], [-29.838, 2.518, 25.187], [-28.044, 4.819, 23.236], [-26.31, 1.866, 22.941], [-24.54, 4.126, 25.561], [-26.303, 2.544, 25.294], [-24.512, 4.825, 23.181], [-22.711, 1.845, 22.919], [-21.025, 4.11, 25.648], [-22.786, 2.517, 25.271], [-20.993, 4.78, 23.325], [-19.237, 1.744, 23.064], [-17.452, 4.107, 25.63], [-19.24, 2.512, 25.351], [-17.471, 4.759, 23.26], [-15.689, 1.769, 22.926], [-13.935, 4.071, 25.642], [-15.715, 2.499, 25.332], [-13.949, 4.71, 23.295], [-12.185, 1.658, 23.043], [-10.384, 4.079, 25.578], [-12.164, 2.464, 25.315], [-10.412, 4.711, 23.21], [-8.686, 1.791, 22.903], [-6.866, 4.069, 25.54], [-8.631, 2.478, 25.321], [-6.922, 4.712, 23.15], [-27.843, 2.348, 20.334], [-23.878, -0.035, 20.313], [-19.872, 2.338, 20.31], [-15.918, -0.018, 20.324], [-11.957, 2.342, 20.289], [-7.924, -0.03, 20.295], [-4.025, 2.352, 20.282], [0.019, -0.043, 20.284], [-25.171, 2.292, 19.386], [-21.202, 0.013, 19.421], [-17.225, 2.308, 19.374], [-13.254, 0.012, 19.386], [-9.281, 2.293, 19.444], [-5.3, 0.017, 19.352], [-1.331, 2.28, 19.448], [-29.136, 0.017, 19.379], [-26.494, 0.0, 18.475], [-22.52, 2.303, 18.475], [-18.546, 0.0, 18.475], [-14.572, 2.303, 18.475], [-10.598, 0.0, 18.475], [-6.623, 2.303, 18.475], [-2.649, 0.0, 18.475], [-30.468, 2.303, 18.475], [-29.143, 4.607, 16.56], [-25.169, 2.303, 16.56], [-21.195, 0.0, 16.56], [-17.221, 2.303, 16.56], [-13.247, 4.607, 16.56], [-9.273, 2.303, 16.56], [-5.299, 4.607, 16.56], [-1.325, 2.303, 16.56], [-26.494, 0.0, 15.608], [-22.52, 2.303, 15.608], [-18.546, 0.0, 15.608], [-14.572, 2.303, 15.608], [-10.598, 0.0, 15.608], [-6.623, 2.303, 15.608], [-2.649, 0.0, 15.608], [-30.468, 2.303, 15.608], [-27.818, 2.303, 14.639], [-23.844, 0.0, 14.639], [-19.87, 2.303, 14.639], [-15.896, 0.0, 14.639], [-11.922, 2.303, 14.639], [-7.948, 0.0, 14.639], [-3.974, 2.303, 14.639], [0.0, 0.0, 14.639], [-30.468, 2.303, 12.754], [-26.494, 4.607, 12.754], [-22.52, 2.303, 12.754], [-18.546, 4.607, 12.754], [-14.572, 2.303, 12.754], [-10.598, 4.607, 12.754], [-6.623, 2.303, 12.754], [-2.649, 0.0, 12.754], [-27.818, 2.303, 11.8], [-23.844, 0.0, 11.8], [-19.87, 2.303, 11.8], [-15.896, 0.0, 11.8], [-11.922, 2.303, 11.8], [-7.948, 0.0, 11.8], [-3.974, 2.303, 11.8], [0.0, 0.0, 11.8], [-29.143, 4.607, 10.793], [-25.169, 2.303, 10.793], [-21.195, 0.0, 10.793], [-17.221, 2.303, 10.793], [-13.247, 4.607, 10.793], [-9.273, 2.303, 10.793], [-5.299, 4.607, 10.793], [-1.325, 2.303, 10.793], [0.0, 0.0, 8.932], [-27.818, 2.303, 8.932], [-23.844, 0.0, 8.932], [-19.87, 2.303, 8.932], [-15.896, 4.607, 8.932], [-11.922, 2.303, 8.932], [-7.948, 4.607, 8.932], [-3.974, 2.303, 8.932], [-29.143, 4.607, 7.959], [-25.169, 2.303, 7.959], [-21.195, 0.0, 7.959], [-17.221, 2.303, 7.959], [-13.247, 4.607, 7.959], [-9.273, 2.303, 7.959], [-5.299, 4.607, 7.959], [-1.325, 2.303, 7.959], [-30.468, 2.303, 6.997], [-26.494, 4.607, 6.997], [-22.52, 2.303, 6.997], [-18.546, 4.607, 6.997], [-14.572, 2.303, 6.997], [-10.598, 4.607, 6.997], [-6.623, 2.303, 6.997], [-2.649, 0.0, 6.997]]}}], "run_times": ["starting structure from the learned potential PET-MAD, 2 runs (108 to 132 atoms): 53 to 61 s each on 16 vCPUs (AMD EPYC).", "r²SCAN+rVV10 relaxation in our DFT code, 2 runs (108 to 132 atoms): 991 to 2,506 s each on 60 vCPUs (Intel Xeon).", "r²SCAN+rVV10 single point in our DFT code, 2 runs (108 to 132 atoms): 473 to 501 s each on 60 vCPUs (AMD EPYC, Intel Xeon).", "r²SCAN+rVV10 single points on the whole and its two parts in our DFT code, 2 runs (108 to 132 atoms): 519 to 574 s each on 60 vCPUs (Intel Xeon)."]}